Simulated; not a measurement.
{"formula": "Gd4C2Cl3", "space_group": "Pnma", "property": "altermagnetism and spin splitting", "method": {"name": "r²SCAN", "program": "dft", "known_error": "Its classing of a given order agreed with a second analysis for all 137 antiferromagnets in our tests, so it is as sure as the calculated order and structure."}, "notes": ["These values belong to the calculated collinear order, which may well not be the real one, and another order would have others.", "The remaining notes are on the crystal's structure and ground state.", "Without a U, r²SCAN can turn an insulating oxide or halide with moments into a metal.", "r²SCAN can choose the wrong magnetic order in a metal."], "caution": "The crystal's structure or ground state is in some doubt; see the notes after the results.", "values": {"is_altermagnet": false, "largest_spin_moment_within_a_sphere_μB": 7.04, "best_other_order_less_best_altermagnet_meV_per_magnetic_atom": -5.0}, "structure": {"cell": {"a": 10.66, "b": 3.691, "c": 19.867}, "sites": [["Gd", "4c", 0.1014, 0.25, 0.1672], ["Gd", "4c", 0.1246, 0.25, 0.3357], ["Gd", "4c", 0.1369, 0.25, 0.7562], ["Gd", "4c", 0.1393, 0.25, 0.9275], ["C", "4c", 0.3644, 0.25, 0.3488], ["C", "4c", 0.3874, 0.25, 0.7494], ["Cl", "4c", 0.3616, 0.25, 0.1452], ["Cl", "4c", 0.3782, 0.25, 0.5471], ["Cl", "4c", 0.3881, 0.25, 0.9452]], "relaxed_in": "r²SCAN", "starting_structure": "a calculated one from the Materials Project"}, "ground_state": {"method": "r²SCAN", "program": "dft", "energy_above_hull_meV_per_atom": 0, "magnetic_order": "antiferromagnetic", "kind_of_order_is_decided_in_this_method": false}, "notes_on_the_results": {"notes": ["In the calculated order, spins are parallel out to 3.81 Å, and opposed in all of the Gd4–Gd4 pairs at 4.53 Å and in all of the Gd1–Gd4 pairs at 4.78 Å. An element's sites are numbered as they come in the structure. The real crystal's pattern can be another.", "It isn't an altermagnet, since an inversion takes one spin's atoms to the other's, which makes the two spins' bands the same at every k-point. Of the orders that were searched, the best altermagnet lies 5 meV per Gd higher. That compares the best order of each sort on the structure and k-points of the search's rougher runs, and so leaves out what each gains by relaxing.", "The remaining notes are on the crystal's structure and ground state.", "The magnetic order is undecided, since the lowest states are too close to rank with confidence."]}}